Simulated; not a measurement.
{"formula": "K2Ca2(SO4)3", "space_group": "P2_13", "property": "electric field gradients and quadrupole couplings", "method": {"name": "r²SCAN", "program": "dft", "known_error": "In our tests on 74 crystals, 83 quadrupole couplings of various elements lay typically 10% from the measured ones, and within 25% four times in five, though small ones can be far off."}, "notes": ["The gradients are for atoms at rest. Vzz is the tensor's principal value of largest size. A coupling is the size of eQVzz/h, for the isotope's tabulated quadrupole moment Q (Stone, IAEA, INDC(NDS)-0833, 2021). A site's number counts its element's sites in the structure's order.", "The remaining notes are on the crystal's structure and ground state.", "A real form can lie above another if it is made at high pressure or temperature. DFT can also misrank two forms, as r²SCAN puts rutile above anatase, and hcp Co above bcc.", "The gap in r²SCAN is typically 20 to 30% too narrow, by our tests."], "caution": "The crystal's structure or ground state is in some doubt; see the notes after the results.", "structure": {"cell": {"a": 10.48}, "sites": [["K", "4a", 0.0515, 0.0515, 0.0515], ["K", "4a", 0.8115, 0.8115, 0.8115], ["Ca", "4a", 0.3274, 0.3274, 0.3274], ["Ca", "4a", 0.5866, 0.5866, 0.5866], ["S", "12b", 0.0069, 0.2298, 0.374], ["O", "12b", 0.0156, 0.1028, 0.3125], ["O", "12b", 0.0215, 0.0873, 0.7248], ["O", "12b", 0.0373, 0.8259, 0.219], ["O", "12b", 0.0752, 0.8668, 0.7675]], "relaxed_in": "r²SCAN", "starting_structure": "a measured one from the Crystallography Open Database"}, "values": {"sites": {"K1": {"Vzz_1e21_V_per_m2": 1.39, "asymmetry": 0.0, "Vzz_axis": "along ⟨111⟩", "isotope": "39K", "quadrupole_coupling_size_MHz": 2.02, "highest_NQR_line_MHz": 1.01}, "K2": {"Vzz_1e21_V_per_m2": 0.85, "asymmetry": 0.0, "Vzz_axis": "along ⟨111⟩", "isotope": "39K", "quadrupole_coupling_size_MHz": 1.24, "highest_NQR_line_MHz": 0.619}, "Ca1": {"Vzz_1e21_V_per_m2": 1.57, "asymmetry": 0.0, "isotope": "43Ca", "quadrupole_coupling_size_MHz": 1.54, "highest_NQR_line_MHz": 0.331}, "Ca2": {"Vzz_1e21_V_per_m2": 1.81, "asymmetry": 0.0, "isotope": "43Ca", "quadrupole_coupling_size_MHz": 1.78, "highest_NQR_line_MHz": 0.382}, "S": {"Vzz_1e21_V_per_m2": 0.3, "asymmetry": 0.45, "isotope": "33S", "quadrupole_coupling_size_MHz": 0.495, "highest_NQR_line_MHz": 0.256}, "O1": {"Vzz_1e21_V_per_m2": 13.3, "asymmetry": 0.11, "isotope": "17O", "quadrupole_coupling_size_MHz": 8.25, "highest_NQR_line_MHz": 2.47}, "O2": {"Vzz_1e21_V_per_m2": 13.4, "asymmetry": 0.03, "isotope": "17O", "quadrupole_coupling_size_MHz": 8.3, "highest_NQR_line_MHz": 2.49}, "O3": {"Vzz_1e21_V_per_m2": 13.5, "asymmetry": 0.05, "isotope": "17O", "quadrupole_coupling_size_MHz": 8.34, "highest_NQR_line_MHz": 2.5}, "O4": {"Vzz_1e21_V_per_m2": 13.4, "asymmetry": 0.1, "isotope": "17O", "quadrupole_coupling_size_MHz": 8.27, "highest_NQR_line_MHz": 2.48}}}, "ground_state": {"method": "r²SCAN", "program": "dft", "energy_above_hull_meV_per_atom": 16, "magnetic_order": "none"}, "notes_on_the_results": {"notes": ["The remaining notes are on the crystal's structure and ground state.", "Another structure of this formula, one from the Materials Project in space group P2_12_12_1, lies 10 meV per atom below the crystal."]}, "run_times": {"this_property": ["r²SCAN single point with electric field gradients (76 atoms, 32 k-points): 13 s on 16 vCPUs (AMD EPYC)."]}}